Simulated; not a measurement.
{"material": "amorphous Hf₀.₇Ta₀.₃O₁.₃₁N₀.₅₆ on monolayer MoS₂", "family": "amorphous insulators on monolayer channels", "design": {"channel": "MoS2", "host": "Hf", "guest": "Ta", "share": 0.3, "nitrogen": 0.3}, "what": "one cell of amorphous Hf₀.₇Ta₀.₃O₁.₃₁N₀.₅₆", "formula": "Hf26Ta11N21O48", "method": "Quenched from the melt with the learned potential PET-MAD, which also gave the vibrations, and relaxed with its cell in r²SCAN (our DFT code). The gap with vibrations is from one snapshot, so its difference from the gap at rest is noisy. A gap is at Γ. It passes over one filled level for every 20 anions, and up to as many empty ones that are spread over fewer than ten atoms. The optical permittivity is from r²SCAN in VASP.", "check_against_measurements": {"summary": "This method failed its check, against 20 barriers for holes by photoemission on MoS₂ and WS₂ of one or more layers. A change of insulator was 1.31 eV off (root mean square), where 0.5 was allowed and predicting no change gives 1.28. The values were 1.0 eV off, and the worst, one each of TiO₂ and ZnO, 2.5 eV. Three changes of channel on silica were 0.95 eV off, against 0.57. Six conduction edges by internal photoemission were from 0.4 eV too low to 1.4 eV too high. These figures are from before hydrogen was tethered to the anions in the melt. The channel's gap, which the barrier for electrons subtracts, is unchecked, as are the density, the permittivity and the bonds.", "properties": {}}, "caveats": ["By our own rule, a cell is partly crystallised if its cations' strongest Bragg peak is over half a perfect crystal's. Glassy ones have 0.15 to 0.4 of it, and some lie between.", "The hybrid's gaps of these glasses can miss those of real films by about 2 eV either way. Silica's is 9.9 eV against a measured 8.9 (Afanas'ev and Stesmans, 2000)."], "quench_ps": 13.8, "partly_crystallised": false, "density_g_cm3": 9.374, "optical_permittivity_zz": 5.408, "gap_ev": {"r2scan": 2.953, "hse06": 3.753, "dielectric_dependent_pbe0": 3.998, "dielectric_dependent_pbe0_with_vibrations": 3.807}, "cations": {"Hf": {"anions_around": 6.231, "median_bond_angstrom": 2.129}, "Ta": {"anions_around": 6.0, "median_bond_angstrom": 2.023}}, "largest_force_left_ev_angstrom": 0.035, "structure_from_learned_potential": {"lattice_angstrom": [[11.105, 0.0, 0.0], [0.0, 11.105, 0.0], [0.0, 0.0, 11.105]], "sites_fractional": [["O", 0.3102, 0.0232, 0.7039], ["Ta", 0.489, 0.3036, 0.9657], ["O", 0.5327, 0.1862, 0.3337], ["O", 0.0162, 0.5395, 0.8847], ["Hf", 0.5611, 0.0805, 0.4724], ["Hf", 0.2597, 0.2883, 0.4589], ["Hf", 0.3246, 0.7015, 0.8661], ["Hf", 0.8215, 0.5466, 0.1444], ["Hf", 0.4103, 0.8495, 0.3393], ["Hf", 0.6999, 0.5665, 0.4388], ["O", 0.1253, 0.7805, 0.224], ["N", 0.0092, 0.3295, 0.4964], ["O", 0.8932, 0.2398, 0.8986], ["O", 0.9991, 0.3695, 0.7519], ["O", 0.5008, 0.9091, 0.5057], ["O", 0.2012, 0.6973, 0.0173], ["O", 0.6659, 0.1482, 0.1634], ["Hf", 0.0462, 0.2094, 0.6622], ["O", 0.6218, 0.9947, 0.7678], ["O", 0.635, 0.758, 0.7534], ["O", 0.7797, 0.3764, 0.223], ["N", 0.9493, 0.0879, 0.3362], ["N", 0.3085, 0.5343, 0.2273], ["Hf", 0.7766, 0.2762, 0.0493], ["O", 0.5996, 0.1842, 0.6232], ["N", 0.4044, 0.3694, 0.5567], ["O", 0.3767, 0.3498, 0.3255], ["O", 0.2203, 0.4848, 0.4751], ["N", 0.3873, 0.7734, 0.7126], ["N", 0.6906, 0.3653, 0.4528], ["N", 0.1009, 0.0191, 0.1298], ["O", 0.8525, 0.9103, 0.6422], ["Hf", 0.5729, 0.3824, 0.6257], ["Ta", 0.7911, 0.0499, 0.25], ["Ta", 0.2927, 0.364, 0.167], ["O", 0.1757, 0.2635, 0.2709], ["O", 0.9032, 0.4129, 0.0424], ["N", 0.0872, 0.0793, 0.5307], ["O", 0.1669, 0.8642, 0.6167], ["Ta", 0.0452, 0.3647, 0.9323], ["O", 0.7417, 0.523, 0.8831], ["Hf", 0.0411, 0.5063, 0.4642], ["O", 0.811, 0.643, 0.3023], ["O", 0.0642, 0.6591, 0.562], ["N", 0.5592, 0.559, 0.5622], ["O", 0.3533, 0.1283, 0.4775], ["O", 0.8288, 0.0313, 0.8564], ["Ta", 0.4858, 0.0735, 0.1619], ["Hf", 0.652, 0.6684, 0.9185], ["O", 0.6634, 0.6173, 0.0954], ["Ta", 0.2394, 0.0074, 0.5362], ["Hf", 0.443, 0.0072, 0.8377], ["Hf", 0.1699, 0.9236, 0.7947], ["N", 0.8651, 0.1614, 0.6147], ["O", 0.518, 0.0135, 0.011], ["Hf", 0.1473, 0.6011, 0.1634], ["Ta", 0.9021, 0.0234, 0.4956], ["O", 0.9403, 0.8468, 0.4362], ["Hf", 0.8912, 0.7358, 0.5813], ["N", 0.7544, 0.3599, 0.7027], ["N", 0.3761, 0.7007, 0.468], ["Hf", 0.983, 0.0726, 0.9615], ["Ta", 0.0046, 0.7188, 0.9144], ["O", 0.3938, 0.4423, 0.0297], ["N", 0.5592, 0.5231, 0.3056], ["N", 0.741, 0.0447, 0.4256], ["Hf", 0.2446, 0.6969, 0.6049], ["Hf", 0.6079, 0.3416, 0.2778], ["O", 0.7412, 0.8219, 0.9519], ["O", 0.8277, 0.8947, 0.2028], ["Hf", 0.9435, 0.7695, 0.2597], ["O", 0.424, 0.7457, 0.1947], ["O", 0.1436, 0.4342, 0.0864], ["Hf", 0.3147, 0.3869, 0.7343], ["Hf", 0.4092, 0.5187, 0.4283], ["O", 0.2042, 0.3532, 0.8716], ["Hf", 0.2133, 0.8827, 0.0897], ["Hf", 0.7364, 0.1742, 0.7582], ["Hf", 0.5274, 0.746, 0.5957], ["N", 0.8841, 0.7145, 0.7774], ["N", 0.4064, 0.2271, 0.1101], ["N", 0.9479, 0.6735, 0.084], ["O", 0.0258, 0.5696, 0.2983], ["Hf", 0.8702, 0.5085, 0.7608], ["O", 0.7173, 0.7333, 0.5188], ["N", 0.3067, 0.8979, 0.9203], ["Ta", 0.7592, 0.8836, 0.7954], ["N", 0.8625, 0.5316, 0.5598], ["N", 0.8864, 0.1416, 0.1198], ["O", 0.0823, 0.2238, 0.03], ["O", 0.2144, 0.2694, 0.638], ["Hf", 0.4764, 0.587, 0.1429], ["O", 0.4157, 0.1801, 0.8635], ["O", 0.345, 0.9709, 0.1853], ["O", 0.6064, 0.3698, 0.0847], ["O", 0.2817, 0.561, 0.7326], ["Ta", 0.0474, 0.1538, 0.2052], ["O", 0.1474, 0.7348, 0.798], ["O", 0.6496, 0.2338, 0.9137], ["Ta", 0.8351, 0.3366, 0.5446], ["O", 0.4868, 0.3942, 0.8004], ["O", 0.2552, 0.915, 0.3974], ["O", 0.0816, 0.0922, 0.8034], ["O", 0.5494, 0.9653, 0.2894], ["O", 0.4755, 0.6549, 0.9572], ["N", 0.04, 0.8901, 0.9374]]}, "structure_after_r2scan": {"lattice_angstrom": [[10.937, -0.037, -0.14], [-0.037, 11.336, -0.09], [-0.14, -0.09, 10.994]], "sites_fractional": [["O", 0.3104, 0.0187, 0.7051], ["Ta", 0.4855, 0.2986, 0.9631], ["O", 0.5239, 0.1829, 0.334], ["O", 0.0171, 0.541, 0.8818], ["Hf", 0.5571, 0.0804, 0.4744], ["Hf", 0.2615, 0.2871, 0.4547], ["Hf", 0.3267, 0.7068, 0.8677], ["Hf", 0.8404, 0.5407, 0.1617], ["Hf", 0.4127, 0.8498, 0.3401], ["Hf", 0.7008, 0.5636, 0.4439], ["O", 0.1208, 0.7777, 0.2279], ["N", 0.0059, 0.3259, 0.4888], ["O", 0.8981, 0.2388, 0.8996], ["O", 0.9956, 0.3688, 0.7485], ["O", 0.505, 0.9078, 0.5082], ["O", 0.1938, 0.6973, 0.015], ["O", 0.662, 0.1551, 0.1688], ["Hf", 0.0524, 0.2088, 0.6738], ["O", 0.6243, 0.9947, 0.7659], ["O", 0.6332, 0.7663, 0.7637], ["O", 0.7824, 0.3753, 0.2263], ["N", 0.949, 0.0805, 0.336], ["N", 0.3103, 0.5346, 0.2253], ["Hf", 0.7763, 0.2798, 0.0535], ["O", 0.5964, 0.185, 0.6244], ["N", 0.4041, 0.3737, 0.5536], ["O", 0.3829, 0.352, 0.3202], ["O", 0.2169, 0.4799, 0.4664], ["N", 0.3882, 0.777, 0.7153], ["N", 0.6892, 0.3629, 0.4548], ["N", 0.0996, 0.0233, 0.1316], ["O", 0.8628, 0.9109, 0.6444], ["Hf", 0.5733, 0.3859, 0.632], ["Ta", 0.7854, 0.0536, 0.2504], ["Ta", 0.2903, 0.3642, 0.163], ["O", 0.1747, 0.2688, 0.2709], ["O", 0.8949, 0.4198, 0.0323], ["N", 0.0872, 0.0816, 0.5349], ["O", 0.162, 0.8646, 0.612], ["Ta", 0.0437, 0.3644, 0.9327], ["O", 0.7225, 0.5359, 0.8579], ["Hf", 0.036, 0.4969, 0.4506], ["O", 0.8278, 0.6525, 0.3171], ["O", 0.0643, 0.6596, 0.5361], ["N", 0.5618, 0.5593, 0.566], ["O", 0.3518, 0.128, 0.4796], ["O", 0.8287, 0.033, 0.8596], ["Ta", 0.4796, 0.0753, 0.1655], ["Hf", 0.6602, 0.6749, 0.9315], ["O", 0.6767, 0.6086, 0.1013], ["Ta", 0.2386, 0.0067, 0.5362], ["Hf", 0.4478, 0.0013, 0.8401], ["Hf", 0.1691, 0.9211, 0.794], ["N", 0.8695, 0.1617, 0.6212], ["O", 0.5216, 0.0131, 0.0164], ["Hf", 0.1458, 0.6029, 0.1637], ["Ta", 0.9015, 0.0263, 0.5007], ["O", 0.9373, 0.8541, 0.4343], ["Hf", 0.8975, 0.7382, 0.5757], ["N", 0.7547, 0.3554, 0.7064], ["N", 0.376, 0.7011, 0.47], ["Hf", 0.9858, 0.073, 0.9636], ["Ta", 0.0055, 0.718, 0.9152], ["O", 0.3925, 0.4372, 0.0287], ["N", 0.5633, 0.52, 0.3072], ["N", 0.7404, 0.0539, 0.4271], ["Hf", 0.2401, 0.7011, 0.6012], ["Hf", 0.6026, 0.3372, 0.2807], ["O", 0.7654, 0.8222, 0.9527], ["O", 0.8128, 0.9009, 0.1949], ["Hf", 0.9346, 0.7875, 0.2568], ["O", 0.437, 0.7407, 0.2017], ["O", 0.1441, 0.4406, 0.0766], ["Hf", 0.3082, 0.3972, 0.729], ["Hf", 0.4079, 0.5206, 0.4272], ["O", 0.2015, 0.3436, 0.8635], ["Hf", 0.2028, 0.8828, 0.0879], ["Hf", 0.7362, 0.1726, 0.7604], ["Hf", 0.5289, 0.7466, 0.5987], ["N", 0.8879, 0.7152, 0.77], ["N", 0.3989, 0.2251, 0.1083], ["N", 0.9463, 0.6739, 0.0836], ["O", 0.0173, 0.5268, 0.2733], ["Hf", 0.8673, 0.5103, 0.7579], ["O", 0.7185, 0.7314, 0.5233], ["N", 0.3072, 0.8944, 0.9233], ["Ta", 0.7654, 0.8827, 0.7956], ["N", 0.8661, 0.5253, 0.5611], ["N", 0.8836, 0.1446, 0.1219], ["O", 0.0841, 0.2295, 0.0362], ["O", 0.2142, 0.2746, 0.6312], ["Hf", 0.4815, 0.5842, 0.144], ["O", 0.4192, 0.1704, 0.8645], ["O", 0.3436, 0.966, 0.1843], ["O", 0.6034, 0.3652, 0.0872], ["O", 0.2782, 0.5668, 0.729], ["Ta", 0.0441, 0.1549, 0.211], ["O", 0.1467, 0.7372, 0.7927], ["O", 0.6498, 0.2354, 0.9146], ["Ta", 0.8368, 0.3325, 0.549], ["O", 0.4797, 0.3888, 0.8012], ["O", 0.2554, 0.915, 0.3956], ["O", 0.0848, 0.0886, 0.8077], ["O", 0.5495, 0.969, 0.2924], ["O", 0.4797, 0.6573, 0.9613], ["N", 0.0433, 0.8895, 0.9403]]}, "run_times": ["r²SCAN and HSE06 on the channel in our DFT code, 2 runs (3 to 12 atoms): 8 to 30 s each on 16 vCPUs (AMD EPYC, Intel Xeon).", "melt, quench and vibrations of the glass with PET-MAD, 6 runs (106 atoms): 1,118 to 2,559 s each on 4 vCPUs (AMD EPYC, Intel Xeon).", "r²SCAN relaxation of the glass in our DFT code, 6 runs (106 atoms): 169 to 480 s each on 16 vCPUs (AMD EPYC).", "levels of the glass in our DFT code, once with HSE06 and twice with dielectric-dependent PBE0, 6 runs (106 atoms): 411 to 628 s each on 16 vCPUs (AMD EPYC).", "melt and quench of the film with PET-MAD, 16 runs (126 atoms): 1,849 to 2,715 s each on 4 vCPUs (AMD EPYC).", "relaxation of the sheet on the film with PET-MAD and D3, 16 runs (162 atoms): 341 to 681 s each on 4 vCPUs (AMD EPYC, Intel Xeon).", "r²SCAN+rVV10 relaxation of the stack in our DFT code, 16 runs (162 atoms): 91 to 191 s each on 16 vCPUs (AMD EPYC)."]}